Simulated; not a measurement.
{"formula": "NdUH2Br4", "space_group": "P-6m2", "property": "relaxed structure and formation energy", "method": {"name": "r²SCAN+rVV10", "program": "our DFT code", "known_error": "On compounds of Pa to Cm in our tests, with or without rVV10, it missed over 50 measured formation enthalpies by 0.07 to 0.08 eV per atom and 147 volumes by 2.2% on average. Its competing phases and elements may have used any of our builds. Put on one zero, their energies agreed within 0.13 meV per atom in nine of ten, but about one magnetic run in fifty ended in another state."}, "notes": ["A learned potential took the relaxation's first steps, and DFT finished it. No distortion of lower symmetry was looked for, except any that an order of spins or orbitals brings, so the crystal may be unstable against one.", "The values with spin–orbit coupling rest on a further run, with no atom moved and the spins started along c. All the others leave it out. With Pa to Cm we haven't tested the coupling's effect on the formation energy against measurement, and it can differ much between functionals and between programs.", "The hull is built from a list of measured and predicted phases of these elements, in the same method. Most of those were relaxed by a learned potential and then loosely by DFT, which in a few left the potential's cell as it was.", "The formation energy leaves out zero-point energy, which matters with so much hydrogen.", "A label such as H1 counts that element's sites, in the structure's order.", "Our list of phases has no other structure of this formula, so none was compared.", "Nd is calculated as trivalent, with its 4f electrons held in the core, so their moment and levels are left out. Its PAW file is pslibrary's, regenerated with an added f projector that was set by agreement with VASP.", "Holding 4f in the core leaves false steps in formation energy from one lanthanide to the next. The energy above the hull mostly cancels these steps. A frozen 4f shell overstates the lanthanides' contraction. In our r²SCAN tests against measured cells, insulators' volumes were typically 2% too large with Pr or Nd and 1 to 2% too small with Dy to Tm, against 0.5% too large with Y, La or Lu.", "A partly filled 5f shell has several states in r²SCAN, and a calculation can end in one that is up to 0.1 eV per atom above the lowest, with another gap and another ranking of the magnetic orders.", "The moments on uranium are the spins alone, without the orbital moment, which opposes the spin and is usually as large or larger. The real moments on uranium, and their order, may be quite different, or they may vanish.", "Uranium has no stable isotope, so this crystal is radioactive.", "In our tests on compounds of Th, Pa and U, spin–orbit coupling's change in the formation energy was up to 0.08 eV per atom more positive in VASP than in our DFT code.", "Its values with spin–orbit coupling are our DFT code's without it, plus the changes that VASP finds in r²SCAN, since our DFT code can't add it with our PAW files that hold 4f electrons in the core.", "r²SCAN+rVV10 can choose the wrong magnetic order, or give one to a crystal that really has none."], "values": {"formation_energy_eV_per_atom": -1.568, "energy_above_hull_meV_per_atom": 0, "band_gap_eV": 1.06, "gap_is_direct": false, "least_direct_gap_eV": 1.08, "density_g_per_cm3": 6.09, "volume_Å3_per_atom": 23.97, "magnetic_order_without_4f_moments": "antiferromagnetic", "kind_of_order_is_decided_in_this_method": true, "net_moment_without_4f_moments_μB_per_formula_unit": 0.0, "dimensions_of_bonding": 2, "is_polar": false, "nearest_neighbours_Å": {"Nd–H": 2.29, "U–H": 2.29, "Nd–Br": 3.01, "U–Br": 3.02}, "neighbours": {"Nd": "3 H at 2.29 Å and 6 Br at 3.01 Å", "U": "3 H at 2.29 Å and 6 Br at 3.02 Å", "H1": "3 Nd at 2.29 Å", "H2": "3 U at 2.29 Å", "Br1": "3 U at 3.02 Å", "Br2": "3 Nd at 3.01 Å"}, "shortest_distances_of_other_pairs_Å": {"Nd–Nd": 3.97, "U–U": 3.97}, "lowest_mixture_of_other_formulas": [{"formula": "NdHBr2", "space_group": "P6_3/mmc", "share_of_atoms": 0.5, "formation_energy_eV_per_atom": -1.769, "structure_is_by_analogy": true}, {"formula": "UHBr2", "space_group": "P6_3/mmc", "share_of_atoms": 0.5, "formation_energy_eV_per_atom": -1.366, "structure_is_from": "OQMD"}], "energy_above_that_mixture_meV_per_atom": 0}, "structure": {"cell": {"a": 3.974, "c": 14.024}, "sites": [["Nd", "1a", 0, 0, 0], ["U", "1b", 0, 0, 0.5], ["H", "1c", "1/3", "2/3", 0], ["H", "1f", "2/3", "1/3", 0.5], ["Br", "2h", "1/3", "2/3", 0.3601], ["Br", "2i", "2/3", "1/3", 0.1389]], "relaxed_in": "r²SCAN+rVV10", "before_relaxation": {"source": "a calculated one from the Open Quantum Materials Database", "space_group": "P-6m2", "cell": {"a": 3.918, "c": 14.935}, "sites": [["Nd", "1a", 0, 0, 0], ["U", "1b", 0, 0, 0.5], ["H", "1c", "1/3", "2/3", 0], ["H", "1f", "2/3", "1/3", 0.5], ["Br", "2h", "1/3", "2/3", 0.368], ["Br", "2i", "2/3", "1/3", 0.1324]]}}, "notes_on_the_results": {"notes": ["Through its 3 H and 6 Br, Nd shares faces with 6 Nd. Through its 3 H and 6 Br, U shares faces with 6 U.", "The strongest bonds, judged by their lengths, form layers, and the shortest contact between those is Br–Br at 3.86 Å.", "The formation energy is relative to double hcp Nd, α-U, H₂ molecules and solid Br₂.", "Its gap is called direct or indirect in the zone of the magnetic cell, which is 4 times as large as the crystal's primitive cell and folds its bands. r²SCAN puts the filled 5f levels of uranium too high and the empty ones too low, so the real gap may be much wider than r²SCAN's, as it was by 1.5 to 2 eV in our tests of three dioxides. Spin–orbit coupling, which is left out, splits the 5f bands of uranium, and may change the band gap markedly.", "In VASP's r²SCAN it has no gap with spin–orbit coupling, as the valence and conduction bands touch. That doesn't show what the gap in our DFT code's r²SCAN+rVV10 would be with the coupling."]}, "run_times": {"relaxation_and_ground_state": ["The learned potential PET-OMat, first guess at the structure, which DFT may not use (8 atoms): 6 s on 4 vCPUs (AMD EPYC).", "Our DFT code, r²SCAN+rVV10 single point, 4 runs (spin-polarised): from 15 s (16 atoms, 64 k-points, light settings) to 92 s (8 atoms, 400 k-points) on 4 vCPUs, summing to 2.6 min.", "Our DFT code, r²SCAN+rVV10 single point, 3 runs (spin-polarised, light settings): from 19 s (16 atoms, 64 k-points) to 41 s (32 atoms, 32 k-points) on 16 vCPUs (Intel Xeon), summing to 83 s.", "Our DFT code, r²SCAN+rVV10 relaxation, 6 runs (spin-polarised): from 36 s (8 atoms, 128 k-points, 2 steps) to 23 min (32 atoms, 144 k-points, 4 steps) on 16 vCPUs (Intel Xeon), summing to 30 min.", "Our DFT code, r²SCAN+rVV10 single point (8 atoms, 128 k-points, light settings): 5 s on 4 vCPUs (AMD EPYC).", "Our DFT code, r²SCAN+rVV10 single point with band energies, 2 runs (32 atoms, 144 k-points, spin-polarised): 5.0 min (bands at 21 k-points) and 13 min (bands at 39 k-points) on 16 vCPUs (Intel Xeon)."]}}